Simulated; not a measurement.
{"formula": "FeCoAlSi", "space_group": "Pmmm", "property": "plasma frequency and Fermi velocity", "method": {"name": "r²SCAN", "program": "The DFT code and BoltzTraP2 26.3.1", "known_error": "In our tests on 28 metals, its plasma frequencies missed the measured ones by 13% in the median and were mostly too high, most of all in the magnets Fe and FeSn, at 1.7 and 2.6 times the measured."}, "notes": ["BoltzTraP2 interpolated the bands from 729 irreducible k-points. The sums over the Fermi surface are at 300 K, without spin–orbit coupling. The plasma frequency is Drude's, unscreened. All electrons are taken to have one mean free path λ, which isn't calculated. Correlations that make electrons heavier are left out.", "These are the figures of the magnetic order that is given, and can change much with that order.", "The remaining notes are on the crystal's structure and ground state.", "r²SCAN puts the magnetic metals Cr, Fe and Co too low in energy beside many of their compounds, so one that has been made can seem unstable, most of all where that element is among its competing phases."], "caution": "The crystal's structure or ground state is in some doubt; see the notes after the results.", "values": {"plasma_frequency_eV": 3.7, "rms_fermi_velocity_1e5_m_per_s": 6.6, "resistivity_times_mean_free_path_1e-16_ohm_m2": 24.6, "lowest_plasma_frequency_eV": 3.39, "highest_plasma_frequency_eV": 4.08, "resistivity_times_mean_free_path_along_best_axis_1e-16_ohm_m2": 19.0, "resistivity_times_mean_free_path_along_worst_axis_1e-16_ohm_m2": 30.5, "spin_polarisation_of_current_percent": 19}, "structure": {"cell": {"a": 2.809, "b": 3.881, "c": 3.913}, "sites": [["Fe", "1a", 0, 0, 0], ["Co", "1g", 0, 0.5, 0.5], ["Al", "1d", 0.5, 0, 0.5], ["Si", "1f", 0.5, 0.5, 0]], "relaxed_in": "r²SCAN", "starting_structure": "a calculated one from the Alexandria database"}, "ground_state": {"method": "r²SCAN", "program": "dft", "energy_above_hull_meV_per_atom": 22, "magnetic_order": "ferromagnetic", "kind_of_order_is_decided_in_this_method": false}, "notes_on_the_results": {"notes": ["The plasma frequency is 4.08 eV along a, 3.61 along b and 3.39 along c, with a root mean square of 3.70.", "The resistivity times λ is 19.0 × 10⁻¹⁶ Ω m² along a, 27.3 along b and 30.5 along c, with a harmonic mean of 24.6.", "The mean plasma frequency is 2.86 eV for the majority spin and 2.35 eV for the minority spin, which add in squares. In these sums the two spins have 0.09 and 0.04 states per eV and atom, with root-mean-square velocities of 6.22 and 7.31 × 10⁵ m/s. With one relaxation time, the current's spin polarisation is 19%, in favour of the majority spin.", "The remaining notes are on the crystal's structure and ground state.", "The magnetic order is undecided, since the lowest states are too close to rank with confidence. DFT often gives a metal weak moments that the real one lacks, so this one's may not be real."]}, "run_times": {"this_property": ["r²SCAN single point with band energies, 3 runs (4 atoms, 4,896 k-points, spin-polarised): from 15 s (bands at 294 k-points) to 16 s (bands at 320 k-points) on 16 vCPUs (AMD EPYC), summing to 47 s.", "BoltzTraP2, band interpolation and Boltzmann transport, 2 runs (4 atoms, 9 bands): 15 s (294 irreducible k-points) and 16 s (729 irreducible k-points) on 4 vCPUs (AMD EPYC).", "Together these used 15 vCPU-minutes."]}}